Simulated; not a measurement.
{"formula": "Ti2Mo4Ge3C3", "space_group": "C2/c", "property": "Bader charges", "method": {"name": "r²SCAN, with Bader's analysis of the density", "program": "our DFT code", "known_error": "In our tests on over 100 crystals, our DFT code's and VASP's mean charges of an element differed by 0.01 e in the median, and by about 0.3 e at most, in perchlorates, where our DFT code's match a calculation with all the electrons."}, "notes": ["A Bader charge is not an oxidation state: in a salt it's usually smaller, and in an alloy it also counts how the atoms share the space.", "Our own script averages the atoms' charges, and gives any maximum of the density on a bond between two like atoms of a non-metal or metalloid to those atoms.", "Electrons between the atoms, as in an electride, count as an atom's unless the density has a maximum there."], "structure": {"cell": {"a": 9.417, "b": 5.471, "c": 12.713, "beta": 104.22}, "sites": [["Ti", "8f", 0.0529, 0.0841, 0.9047], ["Mo", "8f", 0.1123, 0.4183, 0.0875], ["Mo", "8f", 0.2202, 0.4154, 0.4125], ["Ge", "4e", 0, 0.5762, 0.25], ["Ge", "8f", 0.1704, 0.0883, 0.2488], ["C", "4c", 0.25, 0.25, 0], ["C", "8f", 0.0799, 0.2405, 0.4998]], "relaxed_in": "r²SCAN", "starting_structure": "a calculated one from the Open Quantum Materials Database"}, "values": {"mean_charges_e": {"Ti": 1.53, "Mo": 0.97, "Ge": -0.69, "C": -1.63}, "mean_basin_volumes_Å3": {"Ti": 9.0, "Mo": 13.3, "Ge": 18.7, "C": 10.5}}, "ground_state": {"method": "r²SCAN", "program": "our DFT code", "energy_above_hull_meV_per_atom": 76, "magnetic_order": "none"}, "run_times": {"this_property": ["Our DFT code, r²SCAN single point with Bader charges (24 atoms, 288 k-points): 60 s on 16 vCPUs (Intel Xeon)."]}}